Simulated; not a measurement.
{"material": "Pd₅In₃ on AlGaAs₂(001)", "family": "metallic compounds on III–V and II–VI semiconductors", "design": {"semiconductor": "AlGaAs2", "face": "(001)", "contact": "Pd5In3"}, "name": "Pd₅In₃ on AlGaAs₂(001)", "semiconductor": "AlGaAs2", "semiconductor_face": "(001)", "contact": "Pd5In3", "contact_structure": "relaxed from COD 1539292", "contact_space_group": "Pbam", "spin": "none, so any magnetic order is left out", "terminating_element": null, "segregated_element": null, "method": "Periodic cells of alternating semiconductor and contact, each with two interfaces and its own orientation of the contact, which takes the strain. The learned potential PET-MAD chose each cell's endings and arrangement. Our DFT code then relaxed all but the semiconductor's middle in r²SCAN (PAW, 480 eV). A barrier joins r²SCAN's Fermi level to the bulk's HSE06 band edges through the electrostatic potential in that middle, with spin–orbit coupling in the valence edge. It and the interface energy are means of the cell's two interfaces. The interface energy is against the bulk semiconductor and the strained contact, whose strain energy is the learned potential's, at the chemical potentials given, which are in the middle of any range that is left free, and against the pure element for any added atoms. That with no reservoir has each cell at the potentials that favour it least, of those that the two crystals allow with the difference between the two mixed elements held as given. A relaxation has settled once its forces are under 0.12 eV/Å and the next step promises under 0.03 eV, or once they are under 0.35 eV/Å and two steps have gained under 0.03 eV.", "check_against_measurements": {"summary": "This method failed its comparison with measurements on such contacts. Against 47 published barriers of cleanly laid contacts on III–V crystals, nearly all pure metals and two on an antimony-covered face, it was 0.30 eV off (root mean square), and 0.19 eV too low on average. The difference between two contacts on one crystal was 0.22 eV off, which is worse than the 0.17 eV of predicting none, though the difference between two semiconductors under one metal did beat that. These compounds, the ordered alloys and interface energies are unchecked. So these values are this method's, and aren't known to be a real contact's.", "properties": {}}, "notes": ["arsenic's chemical potential is against its layers as r²SCAN relaxed them, which lie much further apart than in grey arsenic", "every interface is clean and at 0 K; the search lets the outer 3 to 4 Å of each crystal mix, which for a reactive metal can take up most or all of the contact, as that may be only 11 Å thick", "the search is short and can miss the lowest arrangement, and the barriers have no image lowering or band bending", "the k-mesh is shifted to leave out the zone's centre, so states at a band's very edge aren't sampled; a negative barrier means that the Fermi level lies in the band, and its size is rough", "VASP supplied the band edges' small steps from the k-mesh to the true extrema, and the spin–orbit shift", "the two mixed elements' chemical potentials differ as the energies of formation of AlAs and GaAs do, or as nearly as the contact allows", "AlGaAs₂ is an ordered crystal, which stands for the alloy with equal parts", "a parent compound's calculated gap is 0.2 to 0.4 eV too narrow, so this crystal's is probably narrower than the real alloy's"], "caution": "Some of these results are doubtful; see the notes after them.", "electron_barrier_eV": 0.97, "hole_barrier_eV": 0.77, "hse06_band_gap_eV": 1.74, "interface_energy_J_per_m2": 0.8, "interface_energy_with_no_reservoir_J_per_m2": 1.33, "values_are": "means over the cells", "cells_without_a_result": 0, "barrier_standard_error_eV": 0.1, "barrier_standard_error_is": "from the 0.14 eV by which such a contact's cells usually scatter", "chemical_potentials_against_the_elements_eV": {"Al": -0.79, "Ga": -0.45, "As": -0.45, "Pd": -0.47, "In": -0.78}, "cells": [{"contact_face": "(010)", "contact_strains_percent": [0.4, 0.3], "area_angstrom2": 96.7, "formula": "Al31As54Ga30In36Pd68", "electron_barrier_eV": 0.94, "hole_barrier_eV": 0.8, "interface_energy_J_per_m2": 0.83, "rough_electron_barriers_at_the_semiconductors_upper_and_lower_faces_from_the_field_in_its_middle_eV": [0.99, 0.88], "k_mesh": [6, 2, 1], "largest_force_eV_per_angstrom": 0.043, "relaxation_settled": true, "thickest_mixed_layer_angstrom": 0.0, "contact_atoms": 104, "contact_atoms_over_3.6_angstrom_from_the_semiconductors": 72, "structure_from_the_learned_potential": {"lattice_angstrom": [[4.015, 4.015, 0.0], [-12.044, 12.044, 0.0], [6.777, -3.87, 45.05]], "species": ["Pd", "In", "In", "Pd", "In", "In", "Pd", "Pd", "Pd", "Pd", "Pd", "Pd", "In", "In", "In", "In", "Pd", "Pd", "Pd", "Pd", "Pd", "Pd", "Pd", "Pd", "Al", "Ga", "Ga", "Ga", "Ga", "Ga", "Ga", "As", "As", "As", "As", "As", "As", "Al", "Al", "Al", "Al", "Al", "Al", "As", "As", "As", "As", "As", "As", "Ga", "Ga", "Ga", "Ga", "Ga", "Ga", "As", "As", "As", "As", "As", "As", "Al", "Al", "Al", "Al", "Al", "Al", "As", "As", "As", "As", "As", "As", "Ga", "Ga", "Ga", "Ga", "Ga", "Ga", "As", "As", "As", "As", "As", "As", "Al", "Al", "Al", "Al", "Al", "Al", "As", "As", "As", "As", "As", "As", "Ga", "Ga", "Ga", "Ga", "Ga", "Ga", "As", "As", "As", "As", "As", "As", "Al", "Al", "Al", "Al", "Al", "Al", "As", "As", "As", "As", "As", "As", "Ga", "Ga", "Ga", "Ga", "Ga", "Ga", "As", "As", "As", "As", "As", "As", "Al", "Al", "Al", "Al", "Al", "Al", "Pd", "Pd", "Pd", "Pd", "Pd", "Pd", "Pd", "Pd", "In", "In", "In", "In", "Pd", "Pd", "Pd", "Pd", "In", "In", "Pd", "Pd", "Pd", "In", "Pd", "In", "Pd", "Pd", "Pd", "Pd", "In", "In", "In", "In", "Pd", "Pd", "Pd", "Pd", "Pd", "Pd", "Pd", "Pd", "In", "In", "In", "In", "Pd", "Pd", "Pd", "Pd", "In", "In", "In", "In", "Pd", "Pd", "Pd", "Pd", "Pd", "Pd", "Pd", "Pd", "In", "In", "In", "In", "Pd", "Pd", "Pd", "Pd", "Pd", "Pd", "Pd", "Pd", "In", "In", "In", "In", "Pd", "Pd", "Pd", "Pd"], "cartesian_positions_angstrom": [[-7.531, 14.08, -17.11], [-3.532, 6.093, -17.104], [-0.542, 3.087, -17.124], [-4.509, 11.112, -17.057], [-6.525, 9.102, -17.023], [-9.545, 12.051, -17.002], [1.495, 5.12, -16.985], [-1.508, 8.138, -16.926], [1.76, 2.351, -15.992], [-1.218, 5.385, -15.897], [-4.229, 8.342, -15.789], [-7.248, 11.419, -15.772], [3.691, 4.294, -15.482], [-3.288, 3.285, -15.362], [-5.351, 13.344, -15.293], [-2.283, 10.303, -15.253], [-0.712, 2.756, -14.407], [-3.742, 5.893, -14.349], [-4.791, 10.682, -14.316], [-7.933, 13.86, -14.337], [-6.874, 8.944, -14.292], [1.207, 4.765, -14.095], [-9.913, 11.953, -14.083], [-1.71, 7.691, -14.031], [1.701, 2.354, -13.546], [-1.226, 5.168, -13.445], [-7.429, 11.522, -13.28], [-4.276, 8.288, -13.243], [-7.807, 15.395, -12.458], [-3.986, 11.857, -12.391], [-4.082, 4.499, -12.389], [2.022, 4.069, -11.602], [-2.264, 8.069, -11.394], [-9.71, 11.985, -11.395], [-1.972, 4.077, -11.309], [-5.883, 8.048, -11.272], [-6.08, 11.997, -11.233], [1.997, 2.028, -10.062], [-1.99, 1.988, -9.994], [-6.016, 6.019, -9.901], [-2.034, 6.09, -9.905], [-10.043, 10.047, -9.89], [-6.018, 10.013, -9.812], [0.018, 1.991, -8.596], [0.021, 6.047, -8.567], [-8.079, 14.089, -8.559], [-4.017, 6.017, -8.481], [-3.99, 10.046, -8.461], [-8.052, 10.014, -8.467], [0.008, 4.016, -7.143], [-8.057, 12.07, -7.106], [-0.008, 0.01, -7.105], [-3.98, 4.009, -7.076], [-4.005, 8.025, -7.061], [-4.022, 12.042, -7.031], [-6.053, 12.048, -5.664], [-10.051, 12.05, -5.675], [-1.985, 8.021, -5.665], [-6.013, 8.031, -5.647], [1.999, 4.018, -5.69], [-1.974, 4.012, -5.677], [-6.022, 10.037, -4.256], [-10.037, 10.037, -4.256], [-2.007, 6.022, -4.256], [-6.022, 6.022, -4.256], [2.007, 2.007, -4.256], [-2.007, 2.007, -4.256], [-4.015, 10.037, -2.844], [-8.029, 10.037, -2.844], [0.0, 6.022, -2.844], [-4.015, 6.022, -2.844], [-8.029, 14.051, -2.844], [0.0, 2.007, -2.844], [-8.029, 8.029, -1.422], [-8.029, 12.044, -1.422], [-4.015, 4.015, -1.422], [-4.015, 8.029, -1.422], [0.0, 0.0, -1.422], [0.0, 4.015, -1.422], [-6.022, 12.044, 0.0], [-10.037, 12.044, 0.0], [-2.007, 8.029, 0.0], [-6.022, 8.029, 0.0], [2.007, 4.015, 0.0], [-2.007, 4.015, 0.0], [-6.022, 10.037, 1.411], [-10.037, 10.037, 1.411], [-2.007, 6.022, 1.411], [-6.022, 6.022, 1.411], [2.007, 2.007, 1.411], [-2.007, 2.007, 1.411], [-4.015, 10.037, 2.822], [-8.029, 10.037, 2.822], [0.0, 6.022, 2.822], [-4.015, 6.022, 2.822], [-8.029, 14.051, 2.822], [0.0, 2.007, 2.822], [-8.029, 8.029, 4.245], [-8.029, 12.044, 4.245], [-4.015, 4.015, 4.245], [-4.015, 8.029, 4.245], [0.0, 0.0, 4.245], [0.0, 4.015, 4.245], [-6.019, 12.039, 5.681], [-10.04, 12.034, 5.679], [-2.012, 8.04, 5.664], [-6.024, 8.054, 5.676], [2.011, 3.98, 5.673], [-2.0, 4.006, 5.662], [-1.991, 1.981, 7.044], [-2.003, 6.024, 7.045], [-2.018, 10.059, 7.059], [-6.024, 14.043, 7.097], [-10.011, 14.025, 7.111], [-6.051, 10.049, 7.118], [0.01, 6.036, 8.444], [-4.009, 6.004, 8.455], [-0.011, 1.951, 8.484], [-4.009, 10.084, 8.493], [-8.0, 13.963, 8.554], [-8.068, 10.099, 8.562], [-0.017, 4.006, 9.812], [-3.988, 8.038, 9.828], [-4.004, 4.009, 9.905], [-11.93, 11.971, 9.914], [-4.148, 12.099, 9.938], [-8.034, 12.032, 10.148], [2.011, 3.908, 11.187], [-6.035, 8.093, 11.204], [-2.017, 7.887, 11.343], [-1.96, 4.173, 11.353], [-10.098, 12.095, 11.535], [-5.988, 11.93, 11.563], [1.713, 5.976, 12.334], [-5.618, 6.046, 12.361], [-6.096, 14.02, 12.899], [-1.99, 6.049, 13.146], [1.094, 2.961, 13.264], [-5.084, 9.013, 13.275], [-7.602, 9.407, 13.922], [-10.612, 12.604, 13.923], [-1.364, 3.474, 13.966], [-5.538, 11.36, 13.975], [-2.567, 8.592, 14.068], [-8.528, 14.52, 14.051], [0.407, 5.498, 14.258], [-4.352, 6.591, 14.264], [-8.175, 11.861, 14.867], [-3.955, 4.036, 15.141], [-0.934, 1.019, 15.208], [-6.982, 7.083, 15.223], [-6.094, 13.908, 15.356], [-2.002, 5.953, 15.686], [1.052, 2.993, 15.719], [-5.044, 9.06, 15.727], [-5.682, 11.505, 16.791], [-8.549, 14.337, 16.781], [-10.604, 12.365, 16.791], [-1.739, 3.244, 16.816], [-7.682, 9.461, 16.812], [-2.724, 8.277, 16.864], [-4.751, 6.276, 16.971], [0.291, 5.271, 16.995], [-3.466, 10.576, 18.06], [-6.402, 13.649, 18.211], [2.617, 4.513, 18.055], [-0.448, 7.577, 18.104], [-5.564, 8.513, 18.451], [-8.508, 11.546, 18.426], [0.503, 2.438, 18.435], [-2.529, 5.458, 18.475], [-6.029, 11.024, 19.534], [-9.022, 14.024, 19.54], [-0.022, 4.954, 19.66], [-3.041, 7.975, 19.599], [-8.028, 9.005, 19.69], [-11.033, 12.023, 19.69], [-2.017, 2.949, 19.677], [-5.051, 5.972, 19.746], [-3.547, 10.494, 20.824], [-6.547, 13.502, 20.888], [2.502, 4.462, 20.829], [-0.524, 7.468, 20.855], [-5.462, 8.563, 21.208], [-8.479, 11.574, 21.198], [0.572, 2.535, 21.199], [-2.453, 5.542, 21.228], [-7.769, 9.27, 22.434], [-10.782, 12.281, 22.445], [-1.738, 3.231, 22.422], [-4.756, 6.254, 22.44], [-5.761, 11.269, 22.405], [-8.778, 14.29, 22.409], [0.271, 5.24, 22.462], [-2.745, 8.264, 22.441], [-3.05, 10.977, 23.638], [-6.057, 13.993, 23.666], [2.976, 4.952, 23.674], [-0.023, 7.962, 23.665], [-4.97, 9.048, 24.02], [-7.991, 12.066, 24.01], [1.048, 3.02, 24.031], [-1.948, 6.037, 24.036], [-7.49, 9.55, 25.182], [-10.51, 12.557, 25.203], [-1.464, 3.516, 25.157], [-4.462, 6.531, 25.142], [-5.484, 11.56, 25.232], [-8.497, 14.567, 25.243], [0.551, 5.519, 25.293], [-2.458, 8.537, 25.295], [-6.971, 7.056, 26.373], [-9.999, 10.068, 26.415], [-0.953, 1.012, 26.447], [-3.964, 4.006, 26.424], [-5.028, 8.956, 26.782], [-8.093, 11.981, 26.768], [0.945, 2.945, 26.798], [-2.034, 5.926, 26.806]]}, "structure_relaxed_in_r2scan": {"lattice_angstrom": [[4.015, 4.015, 0.0], [-12.044, 12.044, 0.0], [6.787, -3.869, 45.079]], "species": ["Pd", "In", "In", "Pd", "In", "In", "Pd", "Pd", "Pd", "Pd", "Pd", "Pd", "In", "In", "In", "In", "Pd", "Pd", "Pd", "Pd", "Pd", "Pd", "Pd", "Pd", "Al", "Ga", "Ga", "Ga", "Ga", "Ga", "Ga", "As", "As", "As", "As", "As", "As", "Al", "Al", "Al", "Al", "Al", "Al", "As", "As", "As", "As", "As", "As", "Ga", "Ga", "Ga", "Ga", "Ga", "Ga", "As", "As", "As", "As", "As", "As", "Al", "Al", "Al", "Al", "Al", "Al", "As", "As", "As", "As", "As", "As", "Ga", "Ga", "Ga", "Ga", "Ga", "Ga", "As", "As", "As", "As", "As", "As", "Al", "Al", "Al", "Al", "Al", "Al", "As", "As", "As", "As", "As", "As", "Ga", "Ga", "Ga", "Ga", "Ga", "Ga", "As", "As", "As", "As", "As", "As", "Al", "Al", "Al", "Al", "Al", "Al", "As", "As", "As", "As", "As", "As", "Ga", "Ga", "Ga", "Ga", "Ga", "Ga", "As", "As", "As", "As", "As", "As", "Al", "Al", "Al", "Al", "Al", "Al", "Pd", "Pd", "Pd", "Pd", "Pd", "Pd", "Pd", "Pd", "In", "In", "In", "In", "Pd", "Pd", "Pd", "Pd", "In", "In", "Pd", "Pd", "Pd", "In", "Pd", "In", "Pd", "Pd", "Pd", "Pd", "In", "In", "In", "In", "Pd", "Pd", "Pd", "Pd", "Pd", "Pd", "Pd", "Pd", "In", "In", "In", "In", "Pd", "Pd", "Pd", "Pd", "In", "In", "In", "In", "Pd", "Pd", "Pd", "Pd", "Pd", "Pd", "Pd", "Pd", "In", "In", "In", "In", "Pd", "Pd", "Pd", "Pd", "Pd", "Pd", "Pd", "Pd", "In", "In", "In", "In", "Pd", "Pd", "Pd", "Pd"], "cartesian_positions_angstrom": [[-7.545, 14.078, -17.124], [-3.51, 6.093, -17.12], [-0.568, 3.09, -17.164], [-4.52, 11.119, -17.103], [-6.526, 9.109, -17.051], [-9.565, 12.053, -16.989], [1.487, 5.118, -17.007], [-1.51, 8.145, -16.954], [1.732, 2.367, -16.005], [-1.215, 5.368, -15.888], [-4.256, 8.32, -15.796], [-7.261, 11.413, -15.784], [3.681, 4.294, -15.475], [-3.286, 3.284, -15.357], [-5.355, 13.34, -15.308], [-2.281, 10.295, -15.29], [-0.704, 2.758, -14.436], [-3.758, 5.896, -14.346], [-4.758, 10.656, -14.339], [-7.926, 13.858, -14.338], [-6.885, 8.971, -14.314], [1.202, 4.809, -14.095], [-9.926, 11.984, -14.068], [-1.698, 7.648, -14.034], [1.715, 2.392, -13.564], [-1.241, 5.131, -13.434], [-7.433, 11.498, -13.274], [-4.25, 8.293, -13.203], [-7.817, 15.398, -12.451], [-3.968, 11.859, -12.416], [-4.102, 4.502, -12.383], [2.03, 4.057, -11.569], [-2.263, 8.071, -11.354], [-9.715, 11.976, -11.375], [-1.992, 4.082, -11.288], [-5.875, 8.031, -11.257], [-6.075, 11.986, -11.239], [2.001, 2.019, -10.051], [-1.996, 1.99, -9.99], [-6.015, 6.018, -9.885], [-2.033, 6.084, -9.89], [-10.049, 10.03, -9.899], [-6.014, 10.004, -9.824], [0.014, 1.992, -8.583], [0.023, 6.044, -8.548], [-8.074, 14.076, -8.54], [-4.016, 6.017, -8.46], [-3.995, 10.045, -8.449], [-8.052, 10.009, -8.469], [0.008, 4.012, -7.143], [-8.053, 12.059, -7.108], [-0.004, 0.007, -7.108], [-3.986, 4.004, -7.072], [-4.01, 8.027, -7.059], [-4.022, 12.042, -7.036], [-6.05, 12.046, -5.664], [-10.048, 12.048, -5.674], [-1.991, 8.022, -5.662], [-6.018, 8.033, -5.646], [2.001, 4.018, -5.688], [-1.976, 4.011, -5.675], [-6.022, 10.037, -4.256], [-10.037, 10.037, -4.256], [-2.007, 6.022, -4.256], [-6.022, 6.022, -4.256], [2.007, 2.007, -4.256], [-2.007, 2.007, -4.256], [-4.015, 10.037, -2.844], [-8.029, 10.037, -2.844], [0.0, 6.022, -2.844], [-4.015, 6.022, -2.844], [-8.029, 14.051, -2.844], [0.0, 2.007, -2.844], [-8.029, 8.029, -1.422], [-8.029, 12.044, -1.422], [-4.015, 4.015, -1.422], [-4.015, 8.029, -1.422], [0.0, 0.0, -1.422], [0.0, 4.015, -1.422], [-6.022, 12.044, 0.0], [-10.037, 12.044, 0.0], [-2.007, 8.029, 0.0], [-6.022, 8.029, 0.0], [2.007, 4.015, 0.0], [-2.007, 4.015, 0.0], [-6.022, 10.037, 1.411], [-10.037, 10.037, 1.411], [-2.007, 6.022, 1.411], [-6.022, 6.022, 1.411], [2.007, 2.007, 1.411], [-2.007, 2.007, 1.411], [-4.015, 10.037, 2.822], [-8.029, 10.037, 2.822], [0.0, 6.022, 2.822], [-4.015, 6.022, 2.822], [-8.029, 14.051, 2.822], [0.0, 2.007, 2.822], [-8.029, 8.029, 4.245], [-8.029, 12.044, 4.245], [-4.015, 4.015, 4.245], [-4.015, 8.029, 4.245], [0.0, 0.0, 4.245], [0.0, 4.015, 4.245], [-6.02, 12.041, 5.675], [-10.039, 12.031, 5.674], [-2.014, 8.038, 5.655], [-6.024, 8.051, 5.669], [2.01, 3.979, 5.664], [-2.0, 4.005, 5.654], [-1.988, 1.982, 7.045], [-2.006, 6.022, 7.046], [-2.023, 10.052, 7.062], [-6.021, 14.042, 7.106], [-10.012, 14.025, 7.114], [-6.048, 10.046, 7.12], [0.01, 6.032, 8.432], [-4.012, 5.999, 8.446], [-0.01, 1.95, 8.48], [-4.009, 10.08, 8.496], [-8.002, 13.963, 8.549], [-8.059, 10.092, 8.557], [-0.019, 4.008, 9.81], [-3.988, 8.025, 9.83], [-4.005, 4.0, 9.901], [-11.936, 11.975, 9.914], [-4.139, 12.09, 9.945], [-8.034, 12.027, 10.151], [2.003, 3.924, 11.163], [-6.023, 8.068, 11.195], [-2.01, 7.861, 11.316], [-1.967, 4.175, 11.332], [-10.098, 12.083, 11.522], [-5.988, 11.947, 11.554], [1.702, 5.978, 12.332], [-5.614, 6.016, 12.354], [-6.105, 14.024, 12.883], [-2.005, 6.039, 13.119], [1.113, 2.978, 13.255], [-5.117, 9.012, 13.279], [-7.621, 9.401, 13.925], [-10.625, 12.626, 13.915], [-1.363, 3.482, 13.951], [-5.552, 11.345, 13.978], [-2.588, 8.59, 14.074], [-8.533, 14.533, 14.029], [0.379, 5.511, 14.245], [-4.341, 6.571, 14.258], [-8.187, 11.874, 14.82], [-3.96, 4.039, 15.151], [-0.937, 1.024, 15.18], [-6.982, 7.08, 15.201], [-6.106, 13.917, 15.327], [-1.996, 5.976, 15.699], [1.058, 3.006, 15.713], [-5.042, 9.053, 15.73], [-5.681, 11.538, 16.764], [-8.531, 14.357, 16.755], [-10.582, 12.382, 16.81], [-1.732, 3.258, 16.81], [-7.667, 9.474, 16.794], [-2.729, 8.291, 16.876], [-4.762, 6.295, 16.989], [0.305, 5.277, 16.989], [-3.487, 10.586, 18.055], [-6.415, 13.65, 18.214], [2.612, 4.513, 18.058], [-0.456, 7.579, 18.092], [-5.582, 8.512, 18.448], [-8.509, 11.533, 18.426], [0.49, 2.431, 18.431], [-2.541, 5.452, 18.477], [-6.027, 11.027, 19.508], [-9.032, 14.025, 19.501], [-0.022, 4.953, 19.64], [-3.045, 7.979, 19.593], [-8.028, 9.014, 19.701], [-11.024, 12.029, 19.717], [-2.013, 2.953, 19.691], [-5.051, 5.974, 19.775], [-3.546, 10.487, 20.819], [-6.553, 13.502, 20.884], [2.497, 4.462, 20.82], [-0.528, 7.469, 20.842], [-5.462, 8.56, 21.204], [-8.477, 11.576, 21.203], [0.57, 2.541, 21.204], [-2.448, 5.551, 21.23], [-7.766, 9.266, 22.432], [-10.786, 12.285, 22.447], [-1.743, 3.237, 22.413], [-4.751, 6.257, 22.451], [-5.759, 11.261, 22.386], [-8.784, 14.29, 22.387], [0.264, 5.243, 22.461], [-2.744, 8.267, 22.457], [-3.05, 10.973, 23.651], [-6.056, 13.997, 23.662], [2.972, 4.958, 23.674], [-0.023, 7.961, 23.676], [-4.964, 9.053, 24.033], [-7.988, 12.072, 24.015], [1.05, 3.029, 24.049], [-1.943, 6.039, 24.048], [-7.489, 9.547, 25.166], [-10.519, 12.557, 25.179], [-1.462, 3.51, 25.135], [-4.458, 6.537, 25.137], [-5.49, 11.574, 25.234], [-8.499, 14.567, 25.246], [0.552, 5.516, 25.31], [-2.458, 8.528, 25.334], [-6.96, 7.063, 26.383], [-9.992, 10.074, 26.428], [-0.946, 1.018, 26.456], [-3.953, 4.015, 26.435], [-5.019, 8.964, 26.798], [-8.103, 11.989, 26.761], [0.968, 2.943, 26.824], [-2.032, 5.945, 26.817]]}}, {"contact_face": "(010)", "contact_strains_percent": [6.4, -5.4], "area_angstrom2": 96.7, "formula": "Al29As48Ga24In36Pd68", "electron_barrier_eV": 1.0, "hole_barrier_eV": 0.73, "interface_energy_J_per_m2": 0.76, "rough_electron_barriers_at_the_semiconductors_upper_and_lower_faces_from_the_field_in_its_middle_eV": [1.16, 0.85], "k_mesh": [4, 2, 1], "largest_force_eV_per_angstrom": 0.059, "relaxation_settled": true, "thickest_mixed_layer_angstrom": 1.0, "contact_atoms": 104, "contact_atoms_over_3.6_angstrom_from_the_semiconductors": 69, "structure_from_the_learned_potential": {"lattice_angstrom": [[8.029, 0.0, 0.0], [0.0, 12.044, 0.0], [-4.018, 2.617, 41.844]], "species": ["In", "In", "Pd", "Pd", "In", "In", "Pd", "Pd", "Pd", "Pd", "Pd", "Pd", "In", "In", "In", "In", "Pd", "Pd", "Pd", "Pd", "Pd", "Pd", "Pd", "Pd", "Al", "Al", "Al", "Al", "Al", "As", "As", "As", "As", "As", "As", "Ga", "Ga", "Ga", "Ga", "Ga", "Ga", "As", "As", "As", "As", "As", "As", "Al", "Al", "Al", "Al", "Al", "Al", "As", "As", "As", "As", "As", "As", "Ga", "Ga", "Ga", "Ga", "Ga", "Ga", "As", "As", "As", "As", "As", "As", "Al", "Al", "Al", "Al", "Al", "Al", "As", "As", "As", "As", "As", "As", "Ga", "Ga", "Ga", "Ga", "Ga", "Ga", "As", "As", "As", "As", "As", "As", "Al", "Al", "Al", "Al", "Al", "Al", "As", "As", "As", "As", "As", "As", "Ga", "Ga", "Ga", "Ga", "Ga", "Ga", "As", "As", "As", "As", "As", "As", "Al", "Al", "Al", "Al", "Pd", "Pd", "Pd", "Pd", "Pd", "Pd", "Al", "Al", "Pd", "Pd", "In", "In", "Pd", "Pd", "In", "In", "Pd", "Pd", "Pd", "Pd", "Pd", "Pd", "In", "In", "In", "In", "Pd", "Pd", "Pd", "Pd", "In", "In", "In", "In", "Pd", "Pd", "Pd", "Pd", "Pd", "Pd", "Pd", "Pd", "In", "In", "In", "In", "Pd", "Pd", "Pd", "Pd", "In", "In", "In", "In", "Pd", "Pd", "Pd", "Pd", "Pd", "Pd", "Pd", "Pd", "In", "In", "In", "In", "Pd", "Pd", "Pd", "Pd", "Pd", "Pd", "Pd", "Pd", "In", "In", "In", "In", "Pd", "Pd", "Pd", "Pd"], "cartesian_positions_angstrom": [[4.099, 10.175, -13.801], [7.948, 10.175, -13.8], [4.052, 1.162, -13.763], [7.997, 1.161, -13.764], [4.02, 4.196, -13.76], [8.024, 4.194, -13.758], [7.931, 7.171, -13.766], [4.116, 7.169, -13.764], [2.008, 2.886, -12.577], [2.011, 8.96, -12.563], [6.024, 8.739, -12.362], [6.022, 3.181, -12.321], [2.008, 6.174, -12.402], [2.01, 0.054, -12.134], [6.024, 0.105, -12.097], [6.022, 6.026, -11.862], [4.023, 10.482, -11.124], [8.024, 10.482, -11.123], [8.036, 1.607, -11.024], [4.009, 1.607, -11.023], [0.33, 4.542, -10.888], [3.678, 4.538, -10.891], [0.211, 7.539, -10.793], [3.805, 7.538, -10.792], [2.008, 9.329, -10.014], [6.022, 9.395, -9.992], [2.007, 2.743, -9.979], [6.024, 2.625, -9.925], [2.008, 6.067, -9.532], [4.296, 6.028, -8.637], [7.756, 6.029, -8.629], [4.007, 9.998, -8.546], [0.003, 9.996, -8.545], [4.001, 2.032, -8.509], [8.046, 2.033, -8.508], [4.019, 12.025, -7.108], [8.024, 12.025, -7.108], [4.023, 7.971, -7.096], [4.022, 4.09, -7.104], [-0.003, 7.974, -7.093], [0.002, 4.09, -7.102], [6.022, -0.002, -5.679], [6.025, 4.022, -5.668], [6.023, 8.025, -5.661], [2.008, -0.002, -5.684], [2.012, 4.03, -5.682], [2.011, 8.016, -5.679], [6.022, 10.037, -4.256], [6.022, 2.007, -4.256], [6.022, 6.022, -4.256], [2.007, 10.037, -4.256], [2.007, 2.007, -4.256], [2.007, 6.022, -4.256], [0.0, 10.037, -2.844], [0.0, 2.007, -2.844], [0.0, 6.022, -2.844], [4.015, 10.037, -2.844], [4.015, 2.007, -2.844], [4.015, 6.022, -2.844], [0.0, 0.0, -1.422], [8.029, 4.015, -1.422], [8.029, 8.029, -1.422], [4.015, 12.044, -1.422], [4.015, 4.015, -1.422], [4.015, 8.029, -1.422], [6.022, 0.0, 0.0], [6.022, 4.015, 0.0], [6.022, 8.029, 0.0], [2.007, 0.0, 0.0], [2.007, 4.015, 0.0], [2.007, 8.029, 0.0], [6.022, 10.037, 1.411], [6.022, 2.007, 1.411], [6.022, 6.022, 1.411], [2.007, 10.037, 1.411], [2.007, 2.007, 1.411], [2.007, 6.022, 1.411], [0.0, 10.037, 2.822], [0.0, 2.007, 2.822], [0.0, 6.022, 2.822], [4.015, 10.037, 2.822], [4.015, 2.007, 2.822], [4.015, 6.022, 2.822], [0.0, 0.0, 4.245], [8.029, 4.015, 4.245], [8.029, 8.029, 4.245], [4.015, 12.044, 4.245], [4.015, 4.015, 4.245], [4.015, 8.029, 4.245], [6.023, 0.002, 5.66], [6.022, 4.007, 5.674], [6.022, 8.025, 5.675], [2.008, 0.002, 5.66], [2.008, 4.007, 5.673], [2.008, 8.025, 5.675], [6.021, 10.047, 7.072], [2.006, 10.047, 7.072], [6.02, 6.012, 7.089], [2.005, 1.996, 7.088], [2.005, 6.012, 7.089], [6.02, 1.996, 7.089], [8.029, 10.061, 8.477], [4.014, 10.061, 8.477], [4.012, 1.976, 8.507], [8.028, 1.976, 8.508], [4.012, 6.003, 8.511], [8.027, 6.003, 8.511], [0.004, 8.052, 9.874], [4.019, 8.052, 9.875], [8.026, 3.975, 9.922], [4.012, 3.974, 9.922], [8.03, 12.027, 9.969], [4.015, 12.027, 9.968], [6.027, 8.106, 11.306], [2.011, 8.108, 11.306], [2.004, 3.951, 11.405], [6.017, 3.95, 11.405], [2.009, 11.967, 11.442], [6.022, 11.968, 11.442], [2.014, 6.08, 12.665], [6.023, 6.079, 12.664], [2.007, 1.928, 12.892], [6.022, 1.927, 12.892], [6.02, 9.972, 12.924], [2.009, 9.972, 12.925], [8.028, 3.381, 13.757], [4.014, 3.382, 13.758], [8.028, 0.434, 13.898], [4.013, 0.437, 13.895], [4.014, 8.876, 13.975], [8.028, 8.887, 13.978], [8.03, 6.328, 14.188], [4.016, 6.322, 14.193], [6.026, 4.728, 15.251], [2.005, 4.727, 15.251], [6.022, 8.148, 15.304], [2.006, 8.147, 15.303], [6.016, 11.06, 15.305], [2.011, 11.06, 15.304], [6.023, 1.969, 15.402], [2.005, 1.969, 15.402], [8.031, 9.728, 16.671], [4.014, 9.718, 16.675], [4.016, 3.7, 16.785], [8.03, 3.691, 16.788], [8.029, 0.797, 16.792], [4.015, 0.808, 16.791], [8.029, 6.797, 16.85], [4.013, 6.793, 16.853], [2.004, 5.442, 18.05], [2.011, 11.505, 18.041], [6.024, 5.443, 18.052], [6.018, 11.505, 18.04], [2.006, 8.73, 18.373], [2.008, 2.674, 18.424], [6.023, 8.729, 18.369], [6.021, 2.676, 18.425], [8.028, 7.143, 19.533], [8.028, 1.103, 19.527], [4.013, 7.145, 19.534], [4.013, 1.103, 19.529], [8.029, 4.119, 19.711], [8.027, 10.15, 19.68], [4.012, 4.121, 19.709], [4.014, 10.148, 19.681], [2.006, 5.699, 20.82], [2.006, 11.712, 20.825], [6.02, 5.697, 20.824], [6.02, 11.711, 20.825], [2.005, 8.498, 21.155], [2.005, 2.46, 21.182], [6.021, 8.492, 21.148], [6.02, 2.464, 21.184], [8.028, 3.766, 22.44], [8.021, 9.781, 22.42], [4.012, 3.766, 22.439], [4.018, 9.78, 22.42], [8.032, 6.768, 22.427], [8.019, 0.743, 22.433], [4.008, 6.768, 22.427], [4.02, 0.743, 22.434], [2.005, 5.056, 23.707], [2.004, 11.072, 23.67], [6.019, 5.053, 23.702], [6.019, 11.072, 23.708], [2.005, 7.843, 24.027], [2.005, 1.818, 24.022], [6.02, 7.844, 24.004], [6.02, 1.828, 24.047], [8.015, 9.407, 25.153], [8.023, 3.4, 25.175], [4.02, 9.408, 25.152], [4.014, 3.401, 25.175], [8.008, 6.404, 25.339], [8.029, 0.378, 25.338], [4.03, 6.404, 25.338], [4.009, 0.378, 25.339], [2.005, 4.883, 26.475], [2.004, 10.834, 26.411], [6.019, 4.807, 26.474], [6.02, 10.845, 26.487], [2.005, 8.026, 26.776], [2.005, 2.103, 26.757], [6.017, 8.06, 26.774], [6.021, 2.008, 26.825]]}, "structure_relaxed_in_r2scan": {"lattice_angstrom": [[8.029, 0.0, 0.0], [0.0, 12.044, 0.0], [-4.015, 2.607, 41.791]], "species": ["In", "In", "Pd", "Pd", "In", "In", "Pd", "Pd", "Pd", "Pd", "Pd", "Pd", "In", "In", "In", "In", "Pd", "Pd", "Pd", "Pd", "Pd", "Pd", "Pd", "Pd", "Al", "Al", "Al", "Al", "Al", "As", "As", "As", "As", "As", "As", "Ga", "Ga", "Ga", "Ga", "Ga", "Ga", "As", "As", "As", "As", "As", "As", "Al", "Al", "Al", "Al", "Al", "Al", "As", "As", "As", "As", "As", "As", "Ga", "Ga", "Ga", "Ga", "Ga", "Ga", "As", "As", "As", "As", "As", "As", "Al", "Al", "Al", "Al", "Al", "Al", "As", "As", "As", "As", "As", "As", "Ga", "Ga", "Ga", "Ga", "Ga", "Ga", "As", "As", "As", "As", "As", "As", "Al", "Al", "Al", "Al", "Al", "Al", "As", "As", "As", "As", "As", "As", "Ga", "Ga", "Ga", "Ga", "Ga", "Ga", "As", "As", "As", "As", "As", "As", "Al", "Al", "Al", "Al", "Pd", "Pd", "Pd", "Pd", "Pd", "Pd", "Al", "Al", "Pd", "Pd", "In", "In", "Pd", "Pd", "In", "In", "Pd", "Pd", "Pd", "Pd", "Pd", "Pd", "In", "In", "In", "In", "Pd", "Pd", "Pd", "Pd", "In", "In", "In", "In", "Pd", "Pd", "Pd", "Pd", "Pd", "Pd", "Pd", "Pd", "In", "In", "In", "In", "Pd", "Pd", "Pd", "Pd", "In", "In", "In", "In", "Pd", "Pd", "Pd", "Pd", "Pd", "Pd", "Pd", "Pd", "In", "In", "In", "In", "Pd", "Pd", "Pd", "Pd", "Pd", "Pd", "Pd", "Pd", "In", "In", "In", "In", "Pd", "Pd", "Pd", "Pd"], "cartesian_positions_angstrom": [[4.106, 10.18, -13.764], [7.941, 10.18, -13.764], [4.054, 1.145, -13.739], [7.994, 1.144, -13.738], [4.016, 4.216, -13.735], [8.031, 4.216, -13.735], [7.932, 7.153, -13.772], [4.116, 7.152, -13.772], [2.009, 2.86, -12.59], [2.009, 8.948, -12.578], [6.023, 8.709, -12.361], [6.023, 3.214, -12.304], [2.009, 6.181, -12.395], [2.009, 0.02, -12.04], [6.024, 0.081, -12.036], [6.024, 6.01, -11.841], [4.028, 10.42, -11.113], [8.019, 10.42, -11.113], [8.034, 1.621, -11.034], [4.013, 1.62, -11.035], [0.345, 4.532, -10.912], [3.674, 4.532, -10.911], [0.194, 7.524, -10.815], [3.822, 7.524, -10.815], [2.009, 9.3, -10.013], [6.024, 9.399, -9.968], [2.009, 2.744, -9.983], [6.023, 2.576, -9.904], [2.009, 6.06, -9.537], [4.31, 6.033, -8.649], [7.736, 6.032, -8.65], [4.001, 10.005, -8.541], [0.016, 10.005, -8.541], [3.989, 2.037, -8.509], [8.058, 2.037, -8.509], [4.015, 12.031, -7.114], [8.03, 12.031, -7.114], [4.02, 7.97, -7.109], [4.019, 4.09, -7.112], [-0.002, 7.969, -7.109], [-0.001, 4.09, -7.112], [6.023, -0.0, -5.685], [6.024, 4.024, -5.674], [6.023, 8.026, -5.668], [2.008, -0.002, -5.682], [2.009, 4.032, -5.686], [2.009, 8.018, -5.684], [6.022, 10.037, -4.256], [6.022, 2.007, -4.256], [6.022, 6.022, -4.256], [2.007, 10.037, -4.256], [2.007, 2.007, -4.256], [2.007, 6.022, -4.256], [0.0, 10.037, -2.844], [0.0, 2.007, -2.844], [0.0, 6.022, -2.844], [4.015, 10.037, -2.844], [4.015, 2.007, -2.844], [4.015, 6.022, -2.844], [0.0, 0.0, -1.422], [8.029, 4.015, -1.422], [8.029, 8.029, -1.422], [4.015, 12.044, -1.422], [4.015, 4.015, -1.422], [4.015, 8.029, -1.422], [6.022, 0.0, 0.0], [6.022, 4.015, 0.0], [6.022, 8.029, 0.0], [2.007, 0.0, 0.0], [2.007, 4.015, 0.0], [2.007, 8.029, 0.0], [6.022, 10.037, 1.411], [6.022, 2.007, 1.411], [6.022, 6.022, 1.411], [2.007, 10.037, 1.411], [2.007, 2.007, 1.411], [2.007, 6.022, 1.411], [0.0, 10.037, 2.822], [0.0, 2.007, 2.822], [0.0, 6.022, 2.822], [4.015, 10.037, 2.822], [4.015, 2.007, 2.822], [4.015, 6.022, 2.822], [0.0, 0.0, 4.245], [8.029, 4.015, 4.245], [8.029, 8.029, 4.245], [4.015, 12.044, 4.245], [4.015, 4.015, 4.245], [4.015, 8.029, 4.245], [6.022, 0.013, 5.66], [6.022, 4.005, 5.672], [6.022, 8.023, 5.675], [2.007, 0.013, 5.66], [2.007, 4.005, 5.673], [2.007, 8.023, 5.674], [6.024, 10.053, 7.069], [2.009, 10.053, 7.069], [6.023, 6.006, 7.1], [2.008, 2.003, 7.11], [2.008, 6.006, 7.099], [6.023, 2.003, 7.11], [8.031, 10.068, 8.472], [4.016, 10.068, 8.472], [4.016, 1.99, 8.54], [8.03, 1.99, 8.54], [4.016, 5.994, 8.521], [8.031, 5.994, 8.521], [0.004, 8.061, 9.87], [4.018, 8.06, 9.87], [8.033, 3.986, 9.976], [4.018, 3.985, 9.976], [8.032, 12.016, 9.975], [4.018, 12.016, 9.975], [6.026, 8.123, 11.266], [2.011, 8.125, 11.267], [2.011, 4.015, 11.464], [6.026, 4.014, 11.462], [2.01, 12.017, 11.435], [6.025, 12.015, 11.437], [2.014, 6.169, 12.703], [6.023, 6.166, 12.701], [2.01, 1.934, 12.902], [6.025, 1.934, 12.902], [6.023, 9.999, 12.926], [2.012, 10.003, 12.925], [8.033, 3.271, 13.838], [4.016, 3.271, 13.84], [8.033, 0.325, 13.793], [4.016, 0.327, 13.791], [4.016, 8.858, 13.959], [8.033, 8.867, 13.96], [8.032, 6.32, 14.217], [4.019, 6.315, 14.222], [6.027, 4.722, 15.255], [2.008, 4.723, 15.257], [6.026, 8.136, 15.302], [2.009, 8.134, 15.3], [6.022, 11.078, 15.279], [2.013, 11.076, 15.281], [6.025, 1.922, 15.408], [2.008, 1.924, 15.409], [8.032, 9.714, 16.661], [4.018, 9.708, 16.663], [4.018, 3.688, 16.784], [8.031, 3.682, 16.786], [8.032, 0.773, 16.776], [4.017, 0.779, 16.775], [8.034, 6.787, 16.873], [4.015, 6.785, 16.876], [2.008, 5.454, 18.083], [2.011, 11.492, 18.011], [6.026, 5.457, 18.079], [6.022, 11.492, 18.008], [2.009, 8.722, 18.352], [2.01, 2.674, 18.393], [6.025, 8.719, 18.351], [6.023, 2.678, 18.398], [8.032, 7.154, 19.553], [8.029, 1.106, 19.501], [4.016, 7.154, 19.554], [4.019, 1.106, 19.503], [8.032, 4.095, 19.722], [8.03, 10.143, 19.678], [4.016, 4.096, 19.721], [4.019, 10.142, 19.679], [2.009, 5.698, 20.83], [2.009, 11.718, 20.798], [6.024, 5.696, 20.832], [6.024, 11.717, 20.8], [2.009, 8.493, 21.139], [2.009, 2.446, 21.174], [6.024, 8.484, 21.14], [6.024, 2.453, 21.181], [8.036, 3.767, 22.43], [8.027, 9.784, 22.396], [4.012, 3.767, 22.429], [4.021, 9.784, 22.396], [8.037, 6.768, 22.449], [8.025, 0.745, 22.427], [4.011, 6.768, 22.448], [4.023, 0.745, 22.427], [2.009, 5.069, 23.704], [2.009, 11.081, 23.645], [6.024, 5.058, 23.691], [6.024, 11.085, 23.671], [2.009, 7.854, 24.012], [2.009, 1.818, 24.008], [6.023, 7.858, 23.995], [6.024, 1.828, 24.039], [8.027, 9.439, 25.11], [8.029, 3.42, 25.144], [4.019, 9.44, 25.11], [4.018, 3.42, 25.144], [8.01, 6.415, 25.344], [8.029, 0.402, 25.334], [4.037, 6.415, 25.344], [4.018, 0.401, 25.334], [2.009, 4.877, 26.48], [2.008, 10.846, 26.395], [6.023, 4.795, 26.47], [6.023, 10.852, 26.456], [2.009, 8.027, 26.736], [2.009, 2.097, 26.729], [6.023, 8.077, 26.736], [6.024, 1.997, 26.812]]}}], "notes_on_the_results": {"notes": ["the search could add or remove atoms at the chemical potentials given, as if from a reservoir, and the interface energy includes what that gained; had the two crystals been their only source, with pure elements left over or the alloy's proportions shifted, the same cells would give 1.33 J/m², or less if those elements reacted in turn", "along (001) this ordered alloy is a stack of pure planes, and the search tried only three of each face's four endings, so which parent compound's layer meets the contact, and a surplus of up to a plane, may come from that limit or from only a slight preference"]}, "run_times": ["structure search with the learned potential PET-MAD, 2 runs (205 to 219 atoms): 1,479 to 1,560 s each on 16 vCPUs (AMD EPYC).", "r²SCAN relaxation in our DFT code, 2 runs (205 to 219 atoms): 230 to 358 s each on 60 vCPUs (AMD EPYC).", "r²SCAN single point in our DFT code (219 atoms): 2,689 s on 60 vCPUs (Intel Xeon).", "r²SCAN single point in our DFT code (205 atoms): 153 s on 60 vCPUs (AMD EPYC)."]}